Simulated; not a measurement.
{"fragment": "W(C2H5)Cl5", "formula": "WC2H5Cl5", "face": "W(110)", "about": "Part of a network of reactions for the thermal atomic layer deposition of W on itself. The slab was cut from the crystal at rev-vdW-DF2's lattice (a = 3.172 Å), and is 6.7 Å thick, with its lowest 50% of atoms held. In rev-vdW-DF2's tests of this slab with Cl, CO and an adatom, a finer k-mesh than the energies' moved an energy of adsorption by up to 0.04 eV (2.1%), a wider cell (where the site was the same) by 0.010 eV (0.5%), and more held layers by 0.02 eV (0.8%), where the percentages are of those energies' mean size.", "method": "Plane-wave PAW DFT. rev-vdW-DF2 made the structures and vibrations, from starts that learned potentials proposed, and r²SCAN+rVV10, optB88-vdW and RPBE are single points on those structures. optB88-vdW is close kin to rev-vdW-DF2, so their agreement shows little, and RPBE has no dispersion, so it binds large fragments too weakly. A star marks what is adsorbed. Each fragment is alone in its cell on a clean face, where a film that grows is crowded and rough. Energies are electronic, with no zero-point energy unless they say so. The slab is W64, with its lowest 32 atoms held, in a cell of 1.14 nm² by 27.5 Å, with a dipole correction. Its k-mesh is 3×3 for structures and 3×3 for energies, which are extrapolated from a Gaussian smearing of 0.2 eV. Each energy had a search for lower electronic states. rev-vdW-DF2's also tested for a magnet, and the other methods have spin only where it found one. Free molecules and solids were relaxed in rev-vdW-DF2 too, in cells and meshes of their own, and each method has one cutoff for them and the slab. Atoms count as bonded within 1.22 times the sum of their covalent radii plus 0.1 Å, and hollows of different stacking aren't told apart. Wavenumbers are with the slab held still, so by the reduced mass the stretch of a bond to one of its atoms is too low, by up to about half where that atom is much the lighter.", "search": "The learned potential PET-MAD relaxed 112 starts, which were made by docking it at random sites. It then tried 96 changes to the lowest. Another learned potential relaxed 144 more starts. DFT relaxed 6 of the proposed structures.", "known_errors": ["Against 9 binding energies of H, O and small molecules on Ru, Rh and Ir, derived from measurements, the mean absolute error was 0.33 eV (29% of the mean size) in rev-vdW-DF2, 0.49 (43%) in r²SCAN+rVV10, 0.33 (29%) in optB88-vdW and 0.29 (25%) in RPBE. In rev-vdW-DF2, all of them were too strong. RPBE's error is mostly that of NH₃ and two alkanes, which it binds too weakly or not at all. In rev-vdW-DF2, 7 differences between them of over 0.2 eV (0.61 on average) were 25% off, and 100% had the right sign. So rev-vdW-DF2 missed our pass mark (0.2 eV and 25%, with differences under 50% off and 85% right in sign). Trends between faces are barely tested. No measured case had a halogen, a precursor or a large ligand, or was on Mo or a compound.", "In all 26 whole reactions that were checked against tabulated enthalpies (of metal halides, carbonyls and RuO₄), all four methods put the way from the gaseous precursor to the film too far uphill, by a mean 1.6 to 1.9 eV a molecule (47% to 57% of the mean size). Their spread doesn't show this error, and how it's shared among the steps is unknown.", "A random 75 early fragments were searched again, about three times as hard and from another seed. In rev-vdW-DF2 that found a state over 0.1 eV lower (3% of a mean formation energy) in 6 of them, by at most 0.8 eV. The larger ones among them had had about 50 to 65 starts on PET-MAD, where later ones have 112."], "first_starts_that_became_something_else_on_PET-MAD": {"W(C2H5)Cl3* + 2 Cl*": 61, "W(C2H5)Cl2* + 3 Cl*": 25, "W(C2H5)Cl4* + Cl*": 14, "W(C2H5)Cl* + 4 Cl*": 10}, "formation_energy_eV": {"reaction": "W(solid) + 2 CH4(g) + 5 HCl(g) → W(C2H5)Cl5* + 4 H2(g)", "rev-vdW-DF2": -2.36, "r²SCAN+rVV10": -2.83, "optB88-vdW": -2.79, "RPBE": 0.02, "range": "2.85 eV, 143% of their mean size (0.47 eV without RPBE)", "signs": "too near zero to tell"}, "in_rev-vdW-DF2": {"bonded": "Cl to 2 W (×2); Cl to 1 W", "bonds_to_the_slab_Å": {"Cl10–W(s)": [2.56, 2.71], "Cl12–W(s)": [2.48], "Cl13–W(s)": [2.54, 2.68]}, "own_bonds_Å": {"W1–C2": 2.11, "C2–C5": 1.52, "W1–Cl9": 2.29, "W1–Cl10": 2.52, "W1–Cl11": 2.27, "W1–Cl12": 2.41, "W1–Cl13": 2.65}, "bader_charge_e": -1.14, "bader_charges_e": {"W1": 1.82, "C2": -0.32, "C5": 0.03, "Cl9": -0.49, "Cl10": -0.6, "Cl11": -0.47, "Cl12": -0.56, "Cl13": -0.6}, "work_function_eV": {"clean": 5.02, "with_it": 4.95}, "d_band_centre_of_the_bonded_atoms_when_clean_eV": 0.0, "moment_of_the_cell_μB": 1.45, "largest_move_of_a_slab_atom_Å": 0.09, "wavenumbers_cm-1": "25 28 42 56 62 70 87 93 104 133 135 146 174 181 184 212 225 238 265 273 301 355 362 414 570 849 931 1011 1141 1190 1342 1351 1424 1438 2784 2904 2950 2962 3008", "structure_Å": "W1 0.00 0.00 4.02; C2 1.41 1.48 4.55; H3 2.41 1.03 4.65; H4 0.97 1.47 5.59; C5 1.50 2.90 4.02; H6 2.20 3.50 4.63; H7 1.89 2.91 2.99; H8 0.53 3.42 4.03; Cl9 0.94 -1.59 5.36; Cl10 -0.73 1.60 2.21; Cl11 -1.84 0.52 5.25; Cl12 -0.99 -1.61 2.52; Cl13 1.89 -0.25 2.18; W(s) -1.92 1.07 0.01; W(s) 0.86 1.06 0.09; W(s) -1.00 -1.57 0.05; W(s) 1.81 -1.56 0.01"}, "doubts": ["Some of these results are doubtful; see the notes after them."], "notes_on_the_results": {"doubts": ["In DFT 5 of its 6 starts didn't stay whole, and the lowest of those became W(C2H5)Cl* + 4 Cl*, so this minimum may be a high and short-lived one, whose energy is no guide to how strongly the face binds it."]}, "run_times": ["a search for a fragment's poses with the learned potential PET-MAD (77 atoms): 685 s on 16 vCPUs (Intel Xeon).", "relaxations with a learned potential, and not DFT (77 atoms): 45 s on one shared H100.", "rev-vdW-DF2 relaxation of a slab, 7 runs (64 to 77 atoms): 78 to 5,349 s each on 16 vCPUs (AMD EPYC, Intel Xeon).", "rev-vdW-DF2 single point on a slab, with a search for lower electronic states, 3 runs (64 to 77 atoms): 57 to 420 s each on 16 vCPUs (AMD EPYC, Intel Xeon).", "r²SCAN+rVV10 single point on a slab, with a search for lower electronic states, 2 runs (64 to 77 atoms): 232 to 849 s each on 16 vCPUs (Intel Xeon).", "optB88-vdW single point on a slab, with a search for lower electronic states, 2 runs (64 to 77 atoms): 48 to 375 s each on 16 vCPUs (AMD EPYC).", "RPBE single point on a slab, with a search for lower electronic states, 2 runs (64 to 77 atoms): 58 to 296 s each on 16 vCPUs (Intel Xeon).", "rev-vdW-DF2 force constants of an adsorbate by finite differences in the DFT code, 3 runs (77 atoms): 1,578 to 5,496 s each on 16 vCPUs (Intel Xeon)."]}